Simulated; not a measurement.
{"series": "The residual resistivity of Rh (fcc) with S on sites of Rh", "what_changes": "their number", "about": "These values are gathered from the members' own records, and the series may have further members that aren't given here. A pair of members is compared in the methods that have both. The methods disagree on it if two put it in opposite orders, each by more than any stated margin, and it's otherwise too close to tell if one is within that margin. Signs are counted likewise. A percentage is null where the mean size is within the margin. Agreement between methods doesn't show that they're right.", "quantities": [{"quantity": "the residual resistivity, in µΩ·cm", "methods_and_checks": ["The Kubo–Greenwood formula on plane-wave DFT in VASP, with our own extrapolation from an added scattering rate η to none, in three random supercells of about 200 sites, with their atoms at rest after relaxations by a learned potential and then PBEsol. The cells' scatter leaves a value unsure by several per cent or more, in all the methods alike, so close members' order is unsure. We didn't calculate whether a crystal would hold so much disorder. We compared about 680 of our results with about 3 defects for each 100 sites, in PBEsol, with the dilute limit by another method and program, which they needn't match exactly. In hosts with ample carriers, about 530 defects with no spin gave a median of 0.99 times that limit, with four fifths between 0.78 and 1.22 times, and all between 0.3 and 2.5. Another 70 weak scatterers, whose limit is under 5 µΩ·cm, gave 0.8 to 2.3 times, and 34 that were run with spin 0.2 to 1.9. In semimetals and other hosts with few carriers, 46 gave 0.1 to 3.3 times. That leaves out the cases that we call unresolved and ten whose guests lay in another place, and no larger amount was compared. The functionals share these errors, so their spread is no bound on them. This method narrowly passed its lab check on crystals. r²SCAN (or PBEsol, for three with moments) was off by a factor of 1.32 on average, where our limit for passing is 1.35, against the measured residual resistivities of 21 crystals with 2 to 26% of vacancies or solutes. It gave 0.6 to 1.3 times the measured value, but 3.5 times for one nitride whose perfect crystal is unstable. It put in the right order all ten pairs that differ only in amount, and whose measured values differ by over 20%. None had interstitials or exchanged atoms, and none was of NiAl, TiN, Ru, Mo, Rh or Ir."], "members": [{"member": "2.9 for each 100 of all its sites", "note": "A relaxation stopped early, with forces of up to 0.11 eV/Å and pressures of up to 0.2 GPa.", "r²SCAN": 12.2, "PBEsol": 12.4, "LDA": 12.3}, {"member": "5.8 for each 100 of all its sites", "note": "In the relaxation up to 9 of a cell's atoms on sites moved by over 0.6 Å, so many of its defects may have changed their form, and the name says only how they began.", "r²SCAN": 25.1, "PBEsol": 24.8, "LDA": 24.6}, {"member": "12.0 for each 100 of all its sites", "note": "In the relaxation up to 20 of a cell's atoms on sites moved by over 0.6 Å, so many of its defects may have changed their form, and the name says only how they began. A relaxation stopped early, with forces of up to 0.19 eV/Å and pressures of up to 0.2 GPa.", "r²SCAN": 50.3, "PBEsol": 49.0, "LDA": 48.8}], "agreement": {"margin": 2.0, "all methods": {"on_each_member's_sign": {"agree": 3, "disagree": 0}, "on_each_pair's_order": {"agree": 3, "disagree": 0}}, "PBEsol against r²SCAN": {"on_each_member's_sign": {"agree": 3, "disagree": 0}, "on_each_pair's_order": {"agree": 3, "disagree": 0}, "mean_difference": -0.467, "mean_absolute_difference_as_percent_of_the_mean_size": 2.1, "mean_absolute_difference_in_changes_between_members_as_percent_of_their_mean_size": 3.9}, "LDA against r²SCAN": {"on_each_member's_sign": {"agree": 3, "disagree": 0}, "on_each_pair's_order": {"agree": 3, "disagree": 0}, "mean_difference": -0.633, "mean_absolute_difference_as_percent_of_the_mean_size": 2.4, "mean_absolute_difference_in_changes_between_members_as_percent_of_their_mean_size": 4.2}}}]}